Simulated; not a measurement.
{"formula": "Sc6PtP2Se3", "space_group": "C2/m", "property": "optical response and colour of a metal", "method": {"name": "r²SCAN", "program": "dft", "known_error": "In our tests on 21 metals, its reflectance near 633 nm missed the measured one by 4 percentage points in the median, but by 19 to 28 in copper, TiN and AuAl₂, and in an earlier test by 38 in VN."}, "notes": ["The spectrum is that of independent particles, without local fields or spin–orbit coupling. The free electrons' damping isn't calculated, but taken as 0.1 eV. The transitions between bands are smeared by 0.1 eV, and their lifetimes, which would smooth peaks and dips, are left out.", "A reflectance is a flat surface's at normal incidence, and the colour is that of its mirror reflection in daylight. They and ε are means over polarisations. The film is free-standing and has that mean ε, and the sunlight is AM1.5G. The sphere is far smaller than the wavelength, and a value for a range is a mean over photon energy. The dip is the lowest clear local minimum from 390 to 750 nm, and its place is only rough.", "The lowest plasmon is taken as the first energy at which ε₁ rises through zero with an ε₂ under 2, or under 5 if that zero is sharp. The strongest peak of energy loss can lie far higher."], "values": {"unscreened_plasma_energy_of_free_electrons_eV": 2.73, "least_unscreened_plasma_energy_over_polarisations_eV": 2.15, "polarisation_of_plasmon_and_onset": "in the direction in which the crystal conducts best", "lowest_plasmon_eV": 1.55, "interband_onset_eV": null, "width_of_clear_window_above_plasmon_eV": 0.0, "reflectance_percent": {"450 nm": 34, "550 nm": 26, "633 nm": 29, "650 nm": 29}, "permittivity_at_633_nm": {"ε1": 4.0, "ε2": 6.5}, "dip_in_reflectance": {"wavelength_nm": 550, "reflectance_percent": 26}, "interband_ε2": {"0.5 eV": 51, "0.75 eV": 30, "1 eV": 15, "1.25 eV": 10, "1.5 eV": 6.0, "2 eV": 6.3, "3 eV": 8.8, "5 eV": 10}, "colour_CIELAB": {"L*": 59, "a*": 4, "b*": -9, "C*": 10}, "sunlight_absorbed_by_an_opaque_piece_percent": 58, "daylight_through_a_10_nm_film_percent": 54, "width_of_hyperbolic_range_eV": 0.0, "absorption_of_a_small_sphere_in_water_um2_per_um3": {"400 to 700 nm": 13, "700 to 1350 nm": 14}, "mean_interband_ε2_from_800_to_2500_nm": 20}, "structure": {"cell": {"a": 16.805, "b": 3.792, "c": 7.728, "beta": 103.66}, "sites": [["Sc", "4i", 0.1655, 0, 0.0978], ["Sc", "4i", 0.1726, 0, 0.5716], ["Sc", "4i", 0.4947, 0, 0.7577], ["Pt", "2a", 0, 0, 0], ["P", "4i", 0.3327, 0, 0.6646], ["Se", "2c", 0, 0, 0.5], ["Se", "4i", 0.3324, 0, 0.168]], "relaxed_in": "r²SCAN", "starting_structure": "a calculated one from the Alexandria database"}, "ground_state": {"method": "r²SCAN", "program": "dft", "energy_above_hull_meV_per_atom": 66, "magnetic_order": "none"}, "notes_on_the_results": {"notes": ["The free electrons' plasma energy is 2.73 eV (3.0 along b, 2.9 at 5° from c and 2.1 nearly perpendicular to the bc plane). The plasmon is given for light polarised in the direction in which the crystal conducts best. With the transitions between bands, the lowest plasmon lies at 1.55 eV, where that polarisation's ε₁ rises through zero and ε₂, with the free electrons' part, is 4.2. With such a loss a zero counts only if its width is under a fifth of its energy, and this one's width is 0.31 eV.", "Up to 8 eV, the mean ε₂ of the transitions between bands has a local peak of 10 at 5.0 eV. For light polarised in the direction in which the crystal conducts best, the ε₂ of the transitions between bands is already over 1 at 0.3 eV, the lowest energy that is looked at, so no onset is given. It is over 1 at the plasmon, so no clear window, in which it would stay under 1, opens there.", "At 633 nm, depending on the polarisation, the reflectance runs from 27 to 30%, a contrast of 3 points.", "Between 0.5 and 5 eV, a small sphere of it in water absorbs with its most prominent peak at 1.48 eV, where its cross-section for each volume is 23 μm² per μm³ and ε is −2.2 + 4.7i for the polarisation that absorbs most. By 5 eV that cross-section has risen further, to 41. The sphere's plasmon needs ε₁ near −3.5 and a small ε₂.", "From 5.28 eV to 5.94 eV, ε₁ is negative for one polarisation and positive for another, and that is the widest of several such stretches. But to count as hyperbolic it has to be larger in size than ε₂ in both, and no such range is 0.05 eV wide. Within that stretch it comes nearest at 5.60 eV, where ε is −1.0 + 8.7i along b and 0.49 + 7.7i at 32° from a."]}, "run_times": {"this_property": ["r²SCAN single point with independent-particle optics (12 atoms, 288 k-points, 144-point k-mesh for the optics, 176 bands, k·p interpolation between the k-points): 61 s on 16 vCPUs (AMD EPYC)."]}}